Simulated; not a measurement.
{"series": "Core levels of the products of the adsorption of compounds of Mo on hydroxylated wurtzite ZnO(10-10), with 3.0 terminal OH, 3.0 bridging OH and 3.0 H₂O per nm²", "what_changes": "the ligands", "about": "These values are gathered from the members' own records, and the series may have further members that aren't given here. A pair of members is compared in the methods that have both. The methods disagree on it if two put it in opposite orders, each by more than any stated margin, and it's otherwise too close to tell if one is within that margin. Signs are counted likewise. A percentage is null where the mean size is within the margin. Agreement between methods doesn't show that they're right.", "quantities": [{"quantity": "Mo 3d5/2 binding energy from the clean face's vacuum level, in eV", "methods_and_checks": ["Plane-wave PAW DFT in VASP 6.6.1, as the difference of total energies with and without a core hole, corrected on a surface for the hole's periodic images. Each functional takes the same structure, which r²SCAN+rVV10 in our DFT code relaxed, mostly from a learned potential's proposal. Each element's binding energies are tied to one measured line, so the functionals' agreement on their size shows little, and it's their changes between members that test them. The runs have a frozen core, and on our test molecules r²SCAN's 2p shifts of Al, Si, P and S were on average 6 to 7% larger than all-electron PySCF's, by up to 0.6 eV, and some metals' were off by as large a share or more. A small shift whose initial- and final-state parts nearly cancel can be off by a larger one. A member with unlike atoms of an element gives the sort that its note names. Unless the quantity names an element, that atom can be of another element from one member to the next, as the one that binds comes first. Outside metals each face has its own zero, its vacuum level, so a change of binding energy between faces includes that of their potentials, and spectra wouldn't show it as it stands. Members can differ in their site and coverage, and their own records have the known errors."], "members": [{"member": "MoO2Cl2", "note": "3d5/2 of Mo in ClMoO2, bonded to 2 O and Cl, and to O of the surface; its own record has a doubt; its sort is unchecked against measurements. Its energy was slow to settle, probably as electrons drifted into a level that the hole pulls down, so every functional's value may include some or all of that transfer.", "r²SCAN": 237.23, "HSE06": 238.17, "PBEsol": 236.73}, {"member": "MoF6", "note": "3d5/2 of Mo in F6Mo, bonded to 6 F, and to O of the surface; its own record has a doubt; its sort is unchecked against measurements. Its energy was slow to settle, probably as electrons drifted into a level that the hole pulls down, so every functional's value may include some or all of that transfer.", "r²SCAN": 238.52, "HSE06": 239.65, "PBEsol": 237.96}], "agreement": {"margin": 0.1, "all methods": {"on_each_member's_sign": {"agree": 2, "disagree": 0}, "on_each_pair's_order": {"agree": 1, "disagree": 0}}, "HSE06 against r²SCAN": {"on_each_member's_sign": {"agree": 2, "disagree": 0}, "on_each_pair's_order": {"agree": 1, "disagree": 0}, "mean_difference": 1.03, "mean_absolute_difference_as_percent_of_the_mean_size": 0.4, "mean_absolute_difference_in_changes_between_members_as_percent_of_their_mean_size": 14.7}, "PBEsol against r²SCAN": {"on_each_member's_sign": {"agree": 2, "disagree": 0}, "on_each_pair's_order": {"agree": 1, "disagree": 0}, "mean_difference": -0.53, "mean_absolute_difference_as_percent_of_the_mean_size": 0.2, "mean_absolute_difference_in_changes_between_members_as_percent_of_their_mean_size": 4.7}}}, {"quantity": "shift of the named atom's line from the free molecule's, in eV", "methods_and_checks": ["Plane-wave PAW DFT in VASP 6.6.1, as the difference of total energies with and without a core hole, corrected on a surface for the hole's periodic images. Each functional takes the same structure, which r²SCAN+rVV10 in our DFT code relaxed, mostly from a learned potential's proposal. Each element's binding energies are tied to one measured line, so the functionals' agreement on their size shows little, and it's their changes between members that test them. The runs have a frozen core, and on our test molecules r²SCAN's 2p shifts of Al, Si, P and S were on average 6 to 7% larger than all-electron PySCF's, by up to 0.6 eV, and some metals' were off by as large a share or more. A small shift whose initial- and final-state parts nearly cancel can be off by a larger one. A member with unlike atoms of an element gives the sort that its note names. Unless the quantity names an element, that atom can be of another element from one member to the next, as the one that binds comes first. Outside metals each face has its own zero, its vacuum level, so a change of binding energy between faces includes that of their potentials, and spectra wouldn't show it as it stands. Members can differ in their site and coverage, and their own records have the known errors."], "members": [{"member": "MoO2Cl2", "note": "3d5/2 of Mo in ClMoO2, bonded to 2 O and Cl, and to O of the surface; counted from free MoO2Cl2's Mo bonded to 2 O and 2 Cl; its own record has a doubt; its sort is unchecked against measurements. Its energy was slow to settle, probably as electrons drifted into a level that the hole pulls down, so every functional's value may include some or all of that transfer.", "r²SCAN": -2.39, "HSE06": -2.1, "PBEsol": -2.41}, {"member": "MoF6", "note": "3d5/2 of Mo in F6Mo, bonded to 6 F, and to O of the surface; counted from free MoF6's Mo bonded to 6 F; its own record has a doubt; its sort is unchecked against measurements. Its energy was slow to settle, probably as electrons drifted into a level that the hole pulls down, so every functional's value may include some or all of that transfer.", "r²SCAN": -5.15, "HSE06": -5.18, "PBEsol": -4.95}], "agreement": {"margin": 0.1, "all methods": {"on_each_member's_sign": {"agree": 2, "disagree": 0}, "on_each_pair's_order": {"agree": 1, "disagree": 0}}, "HSE06 against r²SCAN": {"on_each_member's_sign": {"agree": 2, "disagree": 0}, "on_each_pair's_order": {"agree": 1, "disagree": 0}, "mean_difference": 0.13, "mean_absolute_difference_as_percent_of_the_mean_size": 4.2, "mean_absolute_difference_in_changes_between_members_as_percent_of_their_mean_size": 11.6}, "PBEsol against r²SCAN": {"on_each_member's_sign": {"agree": 2, "disagree": 0}, "on_each_pair's_order": {"agree": 1, "disagree": 0}, "mean_difference": 0.09, "mean_absolute_difference_as_percent_of_the_mean_size": 2.9, "mean_absolute_difference_in_changes_between_members_as_percent_of_their_mean_size": 8.0}}}, {"quantity": "shift from the substrate's own line, of a surface atom that the species has changed, in eV", "methods_and_checks": ["Plane-wave PAW DFT in VASP 6.6.1, as the difference of total energies with and without a core hole, corrected on a surface for the hole's periodic images. Each functional takes the same structure, which r²SCAN+rVV10 in our DFT code relaxed, mostly from a learned potential's proposal. Each element's binding energies are tied to one measured line, so the functionals' agreement on their size shows little, and it's their changes between members that test them. The runs have a frozen core, and on our test molecules r²SCAN's 2p shifts of Al, Si, P and S were on average 6 to 7% larger than all-electron PySCF's, by up to 0.6 eV, and some metals' were off by as large a share or more. A small shift whose initial- and final-state parts nearly cancel can be off by a larger one. A member with unlike atoms of an element gives the sort that its note names. Unless the quantity names an element, that atom can be of another element from one member to the next, as the one that binds comes first. Outside metals each face has its own zero, its vacuum level, so a change of binding energy between faces includes that of their potentials, and spectra wouldn't show it as it stands. Members can differ in their site and coverage, and their own records have the known errors."], "members": [{"member": "MoO2Cl2", "note": "2p3/2 of surface Zn bonded to 3 O, and to Cl of the species; its sort is unchecked against measurements", "r²SCAN": 0.58, "HSE06": 0.59, "PBEsol": 0.56}, {"member": "MoF6", "note": "2p3/2 of surface Zn bonded to 3 O, and to 3 F of the species; its sort is unchecked against measurements", "r²SCAN": 0.26, "HSE06": 0.27, "PBEsol": 0.18}], "agreement": {"margin": 0.1, "all methods": {"on_each_member's_sign": {"agree": 2, "disagree": 0}, "on_each_pair's_order": {"agree": 1, "disagree": 0}}, "HSE06 against r²SCAN": {"on_each_member's_sign": {"agree": 2, "disagree": 0}, "on_each_pair's_order": {"agree": 1, "disagree": 0}, "mean_difference": 0.01, "mean_absolute_difference_as_percent_of_the_mean_size": 2.4, "mean_absolute_difference_in_changes_between_members_as_percent_of_their_mean_size": 0.0}, "PBEsol against r²SCAN": {"on_each_member's_sign": {"agree": 2, "disagree": 0}, "on_each_pair's_order": {"agree": 1, "disagree": 0}, "mean_difference": -0.05, "mean_absolute_difference_as_percent_of_the_mean_size": 11.9, "mean_absolute_difference_in_changes_between_members_as_percent_of_their_mean_size": 18.8}}}]}